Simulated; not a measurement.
{"formula": "CdZn3Se4", "space_group": "P-43m", "property": "Seebeck coefficient against doping and temperature", "of": {"carriers": "electrons"}, "method": {"name": "Boltzmann equation at a constant relaxation time, on r²SCAN's bands with spin–orbit coupling", "program": "The DFT code and BoltzTraP2 26.3.1"}, "notes": ["BoltzTraP2 interpolated the bands from 73 k-points that symmetry leaves distinct, and misses further points near the edges by about 1 meV.", "Each mass is that of one parabolic band with as many electrons and the same conductivity or Seebeck coefficient.", "While one sign of carrier conducts, the coefficient depends on how the relaxation time changes with energy, and not on its length. The second set of values has scattering in proportion to the density of states, which in doped crystals missed measurements by more, nearly always falling short, and sometimes had the wrong sign.", "The highest power factor is sought among the dopings of 10¹⁷ to 10²¹ per cm³ that give the coefficient the carriers' own sign, and leave the Fermi level within 0.5 eV of the gap.", "Doping only moves the Fermi level in the static crystal's bands, which is crude at 10²¹ per cm³. Phonon drag and polarons are left out, and whether the crystal can be so doped or so heated isn't calculated.", "The remaining notes are on the crystal's structure and ground state.", "The gap in r²SCAN is typically 20 to 30% too narrow, by our tests."], "caution": "Some of these results are doubtful; see the notes after them.", "values": {"net_doping_per_cm3": [1e+18, 1e+19, 1e+20, 1e+21], "seebeck_coefficient_microvolt_per_K": {"300 K": [-226, -78, -22, null], "600 K": [-316, -140, -43, null], "900 K": [-372, -187, -64, null]}, "seebeck_coefficient_with_scattering_by_density_of_states_microvolt_per_K": {"300 K": [-176, -45, -5, null], "600 K": [-259, -91, -10, null], "900 K": [-311, -129, -18, null]}, "conductivity_over_relaxation_time_1e18_per_ohm_m_s": {"300 K": [0.22, 2.0, 14, null], "600 K": [0.2, 1.9, 13, null], "900 K": [0.19, 1.8, 13, null]}, "undoped_seebeck_coefficient_microvolt_per_K": {"900 K": -582}, "undoped_seebeck_coefficient_with_scattering_by_density_of_states_microvolt_per_K": {"900 K": -800}, "undoped_conductivity_over_relaxation_time_1e18_per_ohm_m_s": {"900 K": 0.00066}, "undoped_carriers_of_each_sign_per_cm3": {"900 K": 3000000000000000.0}, "fermi_level_above_the_conduction_band_bottom_eV": {"300 K": [0.01, 0.13, 0.49, null], "600 K": [-0.05, 0.11, 0.49, null], "900 K": [-0.14, 0.07, 0.47, null]}, "conductivity_mass_in_electron_masses": {"300 K": [0.13, 0.14, 0.21, null], "600 K": [0.14, 0.15, 0.21, null], "900 K": [0.15, 0.16, 0.21, null]}, "seebeck_mass_in_electron_masses": {"300 K": [0.12, 0.13, 0.15, null], "600 K": [0.12, 0.13, 0.16, null], "900 K": [0.13, 0.13, 0.16, null]}, "highest_power_factor_over_relaxation_time_1e10_W_per_m_K2_s": {"300 K": 1.4, "600 K": 3.7, "900 K": 6.7}, "doping_at_that_power_factor_per_cm3": {"300 K": 4e+18, "600 K": 1e+19, "900 K": 2e+19}, "seebeck_coefficient_at_that_power_factor_microvolt_per_K": {"300 K": -134, "600 K": -133, "900 K": -136}, "gap_of_these_bands_eV": 1.45}, "structure": {"cell": {"a": 5.783}, "sites": [["Cd", "1a", 0, 0, 0], ["Zn", "3c", 0, 0.5, 0.5], ["Se", "4e", 0.2615, 0.2615, 0.2615]], "relaxed_in": "r²SCAN", "starting_structure": "a calculated one from the Materials Project"}, "ground_state": {"method": "r²SCAN", "program": "dft", "energy_above_hull_meV_per_atom": 14, "magnetic_order": "none"}, "notes_on_the_results": {"notes": ["The bands have a gap of 1.45 eV, against a gap of 1.57 eV without spin–orbit coupling.", "Within 0.3 eV of their bottom, the conduction bands have minima at Γ (one valley).", "The undoped values hang on the gap, and the coefficient above all on the assumption that electrons and holes have the same relaxation time. At 900 K they hold only for a perfect crystal, since a real one's defects can outnumber so few carriers. At 900 K the coefficient can be tens of μV/K off, since the sums count no state over 18 kT from the Fermi level. At 300 and 600 K the gap is too wide for the sums to give them.", "A null Seebeck coefficient at one doping is where the Fermi level would lie over 0.5 eV beyond the gap, which wasn't calculated.", "The remaining notes are on the crystal's structure and ground state.", "Learned potentials relaxed some other structures of this formula and put them higher, and DFT didn't calculate them, so one may still be lower."], "on_the_method": {"known_error": "In our only tests with gaps over 1 eV in r²SCAN, on three oxides and TiCoSb, whose gaps reach 2.2 eV, it fell short of all 14 measured coefficients, typically by a third."}}, "run_times": {"this_property": ["r²SCAN+SOC single point with band energies, 2 runs (8 atoms, 54 k-points): 21 s (bands at 8 k-points) and 28 s (bands at 19 k-points) on 4 vCPUs (AMD EPYC).", "r²SCAN+SOC single point with band energies, 2 runs (8 atoms, 54 k-points): 12 s (bands at 20 k-points) and 19 s (bands at 50 k-points) on 16 vCPUs (AMD EPYC).", "BoltzTraP2, band interpolation and Boltzmann transport (8 atoms, 14 bands, 73 irreducible k-points): 10 s on 4 vCPUs (AMD EPYC).", "BoltzTraP2, band interpolation and search for valleys (8 atoms, 14 bands, 73 irreducible k-points): 9 s on 4 vCPUs (AMD EPYC).", "Together these used 13 vCPU-minutes."]}}